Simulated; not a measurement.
{"material": "amorphous Al₇₁Ca₂₉ oxynitride with 35% N", "family": "silicate glasses and oxynitrides", "design": {"base": "Al", "second": "Ca", "second_percent": 29, "third": null, "third_percent": 0, "fourth": null, "fourth_percent": 0, "nitrogen": 35}, "nominal_atomic_percent": {"Al": 32.97, "Ca": 13.47, "N": 18.75, "O": 34.81}, "method": "One cell of this glass, which learned potentials quenched from the melt and DFT then relaxed. One cell's values scatter about the glass's. Springs kept the hot anions from pairing. So fast a quench leaves more disorder than a real glass has, and the composition may really crystallise or unmix. VASP then calculated the cells in r²SCAN+rVV10 at one k-point, without spin. A cell counts as relaxed if no force is over 0.15 eV/Å. A learned potential proposes how the ions follow a strain or a field, and directions in which it slides are pinned. That can leave one cell's modulus a fifth too high. The moduli are Voigt's averages, an upper bound. Neighbours are counted within 1.32 times the cation's usual distance to its three nearest anions, and their means are over the cations. The mean bond length averages each kind of bond's median. The formation energy is from the elements' crystals and molecules, whose runs had their own cutoff and k-meshes, with no correction. The electrons' responses are plain r²SCAN's. The spectrum is of independent electrons on a finer mesh, with the empty bands raised by HSE06's shift. Tauc's line is fitted where α is 30,000 to 200,000 per cm, and no gap is given where it ends well below the cells' lowest transitions. The index is at 633 nm, from ε∞ in a finite field, with that spectrum's dispersion.", "check_against_measurements": {"summary": "Against measurements on dense films and bulk glasses of oxides and oxynitrides, this method's mean error, and its root-mean-square error in a change, were: density 1% low and 5% (45 cases); Young's modulus 18% low and 21% (29 cases); index 1% high and 3% (34 cases); dielectric constant κ 3% low and 37% (76 cases); Tauc gap 13% low and 23% (31 cases, and 1 with no value). Over amorphous materials of all sorts, they were 1% high and 2% for 50 bond lengths, and 1% high and 13% for 53 coordination numbers. No formation energy or thermal conductivity was compared.", "properties": {"density": {"bar": "met", "least_change_taken_as_resolved": "12%"}, "Young's modulus": {"bar": "missed, with an error in a change of 21% (23% among films), against a bar of 11% and 64% for predicting no change", "least_change_taken_as_resolved": "26%"}, "refractive index": {"bar": "missed, with an error in a change of 4.1% among films, against a bar of 3.5% and 19% for predicting no change", "least_change_taken_as_resolved": "7%"}, "dielectric constant κ": {"bar": "missed, with an error in a change of 37% (45% among films), against a bar of 15% and 90% for predicting no change", "least_change_taken_as_resolved": "45%"}, "Tauc gap": {"bar": "missed, with an error in a change of 23%, against a bar of 9% and 39% for predicting no change", "least_change_taken_as_resolved": "26%"}, "mean bond length": {"bar": "missed, with an error in a change of 2.7% among films, against a bar of 2% and 22% for predicting no change", "least_change_taken_as_resolved": "4%"}, "mean coordination number": {"bar": "missed, with an error in a change of 13% (15% among films), against a bar of 10% and 69% for predicting no change", "least_change_taken_as_resolved": "17%"}}}, "atoms_in_the_cell": {"Al": 32, "Ca": 13, "N": 18, "O": 34}, "density_g_per_cm3": 2.956, "youngs_modulus_gpa": 143.15, "mean_coordination": 4.533, "mean_bond_length_angstrom": 2.031, "formation_energy_ev_per_atom": -2.552, "static_dielectric_constant": 9.684, "refractive_index": 1.838, "tauc_gap_ev": 4.146, "bulk_modulus_gpa": 105.195, "shear_modulus_gpa": 56.217, "electronic_dielectric_constant": 3.285, "hse06_gap_between_levels_at_gamma_ev": 3.835, "failures": [], "structure_from_the_learned_potential": {"cubic_cell_side_angstrom": 10.711, "positions_angstrom": {"Al": [[0.173, 0.678, 2.822], [1.301, 2.643, 4.594], [9.025, 0.623, 8.781], [10.576, 9.115, 8.476], [9.737, 6.347, 7.054], [4.348, 9.186, 7.601], [5.431, 3.954, 5.391], [9.431, 3.168, 2.99], [5.307, 6.224, 2.866], [3.098, 0.69, 10.181], [0.881, 1.475, 8.067], [7.883, 4.731, 0.99], [5.156, 5.552, 0.019], [10.684, 4.838, 0.753], [7.164, 5.272, 8.058], [0.314, 1.901, 0.227], [2.743, 6.98, 1.377], [5.741, 0.345, 9.984], [6.603, 2.572, 2.902], [9.474, 3.776, 8.958], [6.774, 2.205, 7.783], [0.412, 0.17, 5.841], [5.368, 2.795, 0.076], [1.625, 7.914, 6.338], [6.871, 7.79, 1.614], [5.514, 0.014, 1.946], [2.455, 4.517, 10.527], [4.294, 8.794, 0.122], [7.904, 9.526, 0.075], [8.012, 1.482, 1.13], [1.212, 9.601, 0.818], [3.259, 5.334, 4.513]], "Ca": [[1.966, 7.222, 9.313], [3.422, 2.381, 2.4], [4.398, 6.076, 7.544], [8.732, 9.595, 3.401], [6.072, 0.256, 4.946], [9.473, 7.2, 10.175], [6.928, 7.086, 5.289], [1.664, 4.361, 7.017], [0.206, 5.734, 3.868], [2.614, 9.725, 3.519], [7.485, 9.178, 7.351], [8.711, 3.817, 5.811], [3.77, 1.772, 6.969]], "N": [[6.99, 3.107, 1.079], [7.079, 0.768, 2.599], [1.563, 0.63, 0.461], [4.668, 1.14, 0.622], [9.81, 1.826, 1.735], [1.379, 6.005, 0.685], [2.813, 8.79, 1.263], [1.33, 1.927, 6.284], [0.256, 7.568, 7.558], [10.199, 2.096, 9.245], [9.194, 4.895, 10.364], [8.549, 8.297, 1.229], [6.429, 5.945, 1.325], [4.118, 4.083, 0.441], [7.699, 0.561, 10.277], [4.244, 9.969, 9.352], [5.987, 9.258, 0.72], [10.581, 10.683, 7.635]], "O": [[7.603, 9.214, 5.226], [0.56, 8.796, 10.073], [10.476, 3.484, 4.352], [3.509, 6.312, 2.812], [9.301, 6.084, 5.369], [5.604, 2.02, 9.086], [2.999, 8.029, 7.446], [6.555, 5.041, 6.42], [2.014, 6.423, 5.333], [10.095, 0.489, 4.427], [1.678, 1.373, 3.424], [6.164, 7.715, 3.231], [4.059, 6.974, 10.654], [5.112, 5.536, 4.456], [7.775, 0.811, 7.539], [9.525, 4.764, 2.164], [8.864, 9.296, 9.165], [5.948, 2.458, 6.274], [3.773, 4.3, 6.1], [2.239, 4.022, 3.929], [5.631, 7.977, 7.326], [0.328, 9.708, 2.367], [10.203, 4.651, 7.557], [1.378, 9.404, 5.439], [7.901, 3.3, 3.817], [2.544, 5.093, 8.854], [5.86, 5.36, 9.156], [7.866, 3.584, 8.154], [2.49, 1.663, 8.813], [8.256, 6.642, 7.981], [5.183, 3.01, 3.801], [4.466, 0.061, 3.318], [4.554, 10.502, 6.503], [1.094, 3.481, 0.402]]}}, "structure_relaxed_by_dft": {"cubic_cell_side_angstrom": 10.699, "positions_angstrom": {"Al": [[0.167, 0.675, 2.827], [1.295, 2.635, 4.595], [9.009, 0.612, 8.776], [10.566, 9.111, 8.464], [9.731, 6.34, 7.043], [4.348, 9.175, 7.588], [5.424, 3.942, 5.376], [9.411, 3.163, 2.996], [5.291, 6.221, 2.857], [3.108, 0.696, 10.162], [0.878, 1.471, 8.065], [7.872, 4.734, 0.997], [5.148, 5.547, 0.019], [10.668, 4.838, 0.759], [7.156, 5.265, 8.047], [0.317, 1.904, 0.23], [2.732, 6.98, 1.377], [5.745, 0.335, 9.976], [6.59, 2.569, 2.902], [9.462, 3.771, 8.95], [6.766, 2.198, 7.773], [0.411, 0.176, 5.838], [5.364, 2.792, 0.077], [1.624, 7.904, 6.325], [6.861, 7.783, 1.61], [5.51, 0.012, 1.945], [2.45, 4.523, 10.515], [4.294, 8.784, 0.12], [7.895, 9.512, 0.079], [8.01, 1.482, 1.13], [1.222, 9.6, 0.818], [3.252, 5.33, 4.5]], "Ca": [[1.976, 7.226, 9.296], [3.394, 2.391, 2.377], [4.398, 6.062, 7.522], [8.726, 9.573, 3.402], [6.069, 0.239, 4.946], [9.483, 7.194, 10.158], [6.907, 7.074, 5.278], [1.664, 4.353, 7.008], [0.208, 5.71, 3.873], [2.617, 9.722, 3.516], [7.498, 9.138, 7.342], [8.693, 3.817, 5.81], [3.766, 1.773, 6.948]], "N": [[6.984, 3.103, 1.082], [7.076, 0.766, 2.6], [1.576, 0.642, 0.464], [4.67, 1.139, 0.623], [9.803, 1.823, 1.738], [1.374, 6.006, 0.672], [2.817, 8.79, 1.258], [1.32, 1.917, 6.281], [0.258, 7.565, 7.552], [10.182, 2.09, 9.239], [9.178, 4.894, 10.356], [8.546, 8.285, 1.231], [6.419, 5.941, 1.329], [4.111, 4.079, 0.442], [7.696, 0.557, 10.272], [4.243, 9.959, 9.339], [5.99, 9.253, 0.711], [10.553, 10.68, 7.623]], "O": [[7.6, 9.19, 5.221], [0.572, 8.806, 10.057], [10.456, 3.472, 4.362], [3.49, 6.306, 2.813], [9.292, 6.079, 5.358], [5.609, 2.022, 9.083], [3.003, 8.013, 7.427], [6.539, 5.032, 6.412], [2.006, 6.413, 5.329], [10.074, 0.485, 4.428], [1.677, 1.365, 3.429], [6.14, 7.718, 3.219], [4.056, 6.967, 10.646], [5.103, 5.528, 4.446], [7.747, 0.788, 7.541], [9.512, 4.759, 2.172], [8.86, 9.284, 9.166], [5.948, 2.449, 6.259], [3.767, 4.285, 6.088], [2.225, 4.015, 3.925], [5.633, 7.968, 7.297], [0.327, 9.693, 2.36], [10.192, 4.645, 7.548], [1.377, 9.4, 5.434], [7.878, 3.308, 3.819], [2.544, 5.095, 8.84], [5.854, 5.362, 9.147], [7.855, 3.576, 8.143], [2.493, 1.668, 8.793], [8.249, 6.634, 7.967], [5.157, 3.0, 3.788], [4.468, 0.046, 3.318], [4.534, 10.489, 6.486], [1.094, 3.484, 0.404]]}}, "run_times": ["melt and quench on the learned potential PET-MAD-S 1.6 (with VASP's single points, to correct its pressure), 6 runs (97 to 101 atoms): 5,678 to 6,936 s each on 4 vCPUs (AMD EPYC, Intel Xeon).", "r²SCAN+rVV10 relaxation in VASP, 6 runs (97 to 101 atoms): 196 to 519 s each on 16 vCPUs (AMD EPYC, Intel Xeon).", "r²SCAN response to a field in VASP, 4 runs (97 to 101 atoms): 608 to 1,470 s each on 16 vCPUs (AMD EPYC, Intel Xeon).", "r²SCAN+rVV10 force constants in VASP, 4 runs (97 to 101 atoms): 437 to 808 s each on 16 vCPUs (AMD EPYC, Intel Xeon).", "r²SCAN+rVV10 elastic constants in VASP, 6 runs (97 to 101 atoms): 701 to 1,250 s each on 16 vCPUs (AMD EPYC, Intel Xeon).", "HSE06 levels in VASP, 4 runs (97 to 101 atoms): 143 to 162 s each on 16 vCPUs (AMD EPYC).", "r²SCAN optical spectrum in VASP, 4 runs (97 to 101 atoms): 388 to 668 s each on 16 vCPUs (AMD EPYC, Intel Xeon)."]}